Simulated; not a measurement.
{"formula": "La2ZnTi2O8", "space_group": "P-4m2", "property": "lattice thermal conductivity", "of": {"temperature_K": 600}, "method": {"name": "the phonons' Boltzmann equation with three-phonon, four-phonon and isotope scattering, and wave-like tunnelling between branches, on forces from r²SCAN", "program": "The DFT code, phono3py 4.13 and FourPhonon 1.3, with our own scripts for the force constants", "known_error": "In our test of r²SCAN near 300 K on 7 crystals with such strongly damped phonons, it was typically a factor of 1.4 from the measured value, and mostly too low."}, "notes": ["The crystal is taken as perfectly ordered, and any mixing of its elements on one kind of site, as in a solid solution, would usually lower the conductivity, and greatly if their masses differ widely.", "The conductivity is a mean over directions, for the perfect lattice as it is at 0 K, whether or not that survives to this temperature.", "The force constants were fitted to the forces in 108 randomly displaced supercells, with Born charges found by perturbation theory with r²SCAN.", "The strongest bonds set the cubic forces' share, which says little of a loosely held atom.", "The carriers' medians are weighted by the heat that each mode carries, and that of the free path needn't be the product of the other two. These medians follow whichever modes still carry the heat, so more scattering can raise them.", "Branches are counted from the lowest at each wavevector.", "The phonons' mesh has 507 wavevectors, and a listed mode's share of the heat is that of all its equivalent wavevectors together. The modes nearest Γ also stand for the longer waves that the mesh misses, so their shares, and those of the lowest frequencies, depend on the mesh.", "Tunnelling between branches is in the conductivity, and is left out of the shares of the heat and of the medians.", "Wavevectors q are in the reciprocal axes of the conventional cell.", "The remaining notes are on the crystal's structure and ground state.", "The gap in r²SCAN is typically 20 to 30% too narrow, by our tests."], "caution": "Some of these results are doubtful; see the notes after them.", "structure": {"cell": {"a": 3.69, "c": 12.695}, "sites": [["La", "2g", 0, 0.5, 0.3844], ["Zn", "1a", 0, 0, 0], ["Ti", "2g", 0, 0.5, 0.7942], ["O", "2e", 0, 0, 0.2454], ["O", "2f", 0.5, 0.5, 0.2502], ["O", "2g", 0, 0.5, 0.5741], ["O", "2g", 0, 0.5, 0.9353]], "relaxed_in": "r²SCAN", "starting_structure": "a calculated one from the Materials Project"}, "values": {"conductivity_W_per_m_K": 3.5, "conductivity_by_axis_W_per_m_K": {"a": 4.2, "b": 4.2, "c": 2.2}, "isotopically_pure_conductivity_W_per_m_K": 3.5, "conductivity_in_100_nm_grains_W_per_m_K": 2.8, "conductivity_by_axis_within_one_100_nm_grain_W_per_m_K": {"a": 3.4, "b": 3.4, "c": 1.6}, "frequency_below_which_heat_is_carried_in_100_nm_grains_cm-1": {"50%": 88, "90%": 378}, "percent_of_heat_by_the_lowest_three_branches_in_100_nm_grains": 50, "lattice_thermal_diffusivity_mm2_per_s": 1.2, "isochoric_heat_capacity_MJ_per_m3_K": 2.91, "heat_carriers": {"median_free_path_nm": 14, "median_speed_km_per_s": 3.1, "median_lifetime_ps": 4.0, "percent_of_heat_capacity_that_carries_half_the_heat": 0.77}, "frequency_below_which_heat_is_carried_cm-1": {"50%": 65, "90%": 347}, "percent_of_heat_by_frequency_cm-1": {"0 to 50": 43, "50 to 100": 23, "100 to 150": 11, "150 to 200": 3, "200 to 250": 3, "250 to 300": 2, "300 to 350": 5, "350 to 400": 3, "400 to 450": 2, "over 450": 5}, "percent_of_heat_by_branch": {"1": 28, "2": 20, "3": 13, "4": 3, "5": 5, "6": 3, "7 to 39": 28}, "modes_that_carry_the_most_heat": [{"branch": 1, "at": "q = (1/13, 0, 0)", "equivalent_wavevectors": 4, "frequency_cm-1": 24, "speed_km_per_s": 3.6, "lifetime_ps": 56, "percent_of_heat": 8.0}, {"branch": 3, "at": "q = (1/13, 0, 0)", "equivalent_wavevectors": 4, "frequency_cm-1": 48, "speed_km_per_s": 6.5, "lifetime_ps": 10, "percent_of_heat": 4.8}, {"branch": 1, "at": "q = (1/13, 1/13, 0)", "equivalent_wavevectors": 4, "frequency_cm-1": 34, "speed_km_per_s": 3.5, "lifetime_ps": 29, "percent_of_heat": 3.7}, {"branch": 2, "at": "q = (1/13, 0, 1/3)", "equivalent_wavevectors": 8, "frequency_cm-1": 37, "speed_km_per_s": 3.1, "lifetime_ps": 16, "percent_of_heat": 3.6}, {"branch": 2, "at": "q = (1/13, 0, 0)", "equivalent_wavevectors": 4, "frequency_cm-1": 26, "speed_km_per_s": 3.6, "lifetime_ps": 19, "percent_of_heat": 2.8}, {"branch": 1, "at": "q = (2/13, 1/13, 1/3)", "equivalent_wavevectors": 16, "frequency_cm-1": 47, "speed_km_per_s": 3.1, "lifetime_ps": 8.5, "percent_of_heat": 2.7}, {"branch": 2, "at": "q = (0, 0, 1/3)", "equivalent_wavevectors": 2, "frequency_cm-1": 27, "speed_km_per_s": 2.5, "lifetime_ps": 50, "percent_of_heat": 2.5}, {"branch": 1, "at": "q = (0, 0, 1/3)", "equivalent_wavevectors": 2, "frequency_cm-1": 27, "speed_km_per_s": 2.5, "lifetime_ps": 50, "percent_of_heat": 2.5}], "heat_capacity_weighted_anharmonic_linewidth_percent_of_frequency": 6.0, "cubic_forces_at_classical_thermal_displacements_percent_of_harmonic": 21, "four_phonon_percent_of_heat_carrying_phonons_scattering": 12, "tunnelling_percent_of_conductivity": 21}, "ground_state": {"method": "r²SCAN", "program": "dft", "energy_above_hull_meV_per_atom": 90, "magnetic_order": "none"}, "notes_on_the_results": {"notes": ["The conductivity would be 12% higher without four-phonon scattering, and unchanged in the relaxation-time approximation.", "Our own correction for the longest sound waves, which phono3py's mesh samples poorly, gives 12% of the conductivity.", "The grains' walls are taken to scatter every phonon. The conductivity in grains includes 0.75 W/(m K) of tunnelling, which was calculated again with the walls' scattering added to the modes' widths. The values by axis within one grain include tunnelling.", "Tunnelling isn't calculated again for the mean values without four-phonon scattering and with one isotope of each element, but is held at 0.75 W/(m K).", "By the fitted force constants, the lowest optical mode at Γ is 70 cm⁻¹, moving the atoms mostly perpendicular to c, with 57% of its kinetic energy on La, 15% on Zn, 14% on Ti and 14% on O; and the lowest mode of the waves that double the cell, at Z, is 33 cm⁻¹, moving the atoms mostly perpendicular to c, with 61% of its kinetic energy on La, 19% on O and 13% on Ti. Under 40 cm⁻¹ the fit can be off by tens of cm⁻¹, and can hide a weak instability. A mode can be low because its atoms are heavy, so these shares needn't show which atom is held most loosely.", "At 600 K its phonons are strongly damped. Heat then also shifts their frequencies, which is left out, and can change the value by a third or more.", "A separate calculation of its harmonic spectrum, by frozen waves, found no imaginary mode at its own wavevectors."]}, "run_times": {"this_property": ["Drawing of randomly displaced supercells: 1 s on 4 vCPUs (AMD EPYC).", "r²SCAN single point, 102 runs: from 13 s (39 atoms, 6 k-points) to 32 s (65 atoms, 4 k-points) on 4 vCPUs, summing to 39 min.", "r²SCAN single point, 10 runs: from 5 s (52 atoms, 8 k-points) to 23 s (65 atoms, 10 k-points) on 16 vCPUs, summing to 2.4 min.", "r²SCAN DFPT permittivity and Born charges with their ground state (13 atoms, 100 k-points, further k-points of its own for the field's response): 5 s on 16 vCPUs (AMD EPYC).", "phono3py and FourPhonon, phonon Boltzmann transport with three-phonon scattering and randomly sampled four-phonon processes, after a fit of force constants to given forces (13 atoms, 507 three-phonon q-points): 2.5 min on 16 vCPUs (Intel Xeon).", "Together these used 4.0 vCPU-hours."]}}